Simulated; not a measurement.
{"formula": "Tb3Mn2C6", "space_group": "P6_3/m", "property": "electric field gradients and quadrupole couplings", "method": {"name": "r²SCAN", "program": "our DFT code", "known_error": "In our tests on 74 crystals, none a known magnet or with a U, 83 quadrupole couplings lay typically 10% from the measured ones, but small ones can be far off, and in four salts with nearly degenerate d orbitals Fe's Mössbauer splittings were mostly 1.6 to 3 times too large."}, "notes": ["The gradients are for atoms at rest. Vzz is the tensor's principal value of largest size. A coupling is the size of eQVzz/h, for the isotope's tabulated quadrupole moment Q (Stone, IAEA, INDC(NDS)-0833, 2021). A site's number counts its element's sites in the structure's order.", "The gradients are those of the magnetic state, whose order, uneven filling of the orbitals or slight distortion can give a site a gradient or an asymmetry that the structure's symmetry forbids. Where it makes a site's atoms differ, the largest is given. An NQR line leaves out the hyperfine field of that order, which would split it.", "In our tests on five metals of lanthanides with 4f in the core, each relaxed in both codes, our DFT code's and VASP's gradients at atoms other than the lanthanide and Pt differed by up to a quarter, and small ones and their asymmetries by more.", "Any hyperfine field from the 4f moments of Tb is left out.", "The remaining notes are on the crystal's structure and ground state.", "Tb is calculated as trivalent, with its 4f electrons held in the core, so their moment and levels are left out. Its PAW file is pslibrary's, regenerated with an added f projector that was set by agreement with VASP.", "r²SCAN can give a metal moments that are too large, or that the real one lacks, and can choose the wrong order."], "caution": "Some of these results are doubtful; see the notes after them.", "values": {"sites": {"Tb": {"Vzz_1e21_V_per_m2": null}, "Mn1": {"Vzz_1e21_V_per_m2": -3.35, "asymmetry": 0.0, "Vzz_axis": "along c", "isotope": "55Mn", "quadrupole_coupling_size_MHz": 26.8, "highest_NQR_line_MHz": 8.03}, "Mn2": {"Vzz_1e21_V_per_m2": 5.86, "asymmetry": 0.0, "Vzz_axis": "along c", "isotope": "55Mn", "quadrupole_coupling_size_MHz": 46.7, "highest_NQR_line_MHz": 14.0}, "C1": {"Vzz_1e21_V_per_m2": -2.12, "asymmetry": 0.17}, "C2": {"Vzz_1e21_V_per_m2": -3.16, "asymmetry": 0.34}}}, "structure": {"cell": {"a": 8.113, "c": 5}, "sites": [["Tb", "6h", 0.3802, 0.0643, 0.25], ["Mn", "2b", 0, 0, 0], ["Mn", "2c", "1/3", "2/3", 0.25], ["C", "6h", 0.035, 0.8063, 0.25], ["C", "6h", 0.1367, 0.7147, 0.25]], "relaxed_in": "r²SCAN", "starting_structure": "a calculated one from the Materials Project"}, "ground_state": {"method": "r²SCAN", "program": "our DFT code", "energy_above_hull_meV_per_atom": 13, "magnetic_order_without_4f_moments": "ferromagnetic"}, "notes_on_the_results": {"notes": ["In 10²¹ V/m², Vzz comes out as +1.57 (asymmetry 0.86) at Tb. That isn't given as a value, since the 4f electrons are frozen as a round shell, which leaves out their own gradient.", "By Löwdin's projections, Mn1's d orbitals hold 5.66 electrons, and dxy + dx²−y² − (dxz + dyz)/2 − dz² is −0.14, with z along the axis of Vzz; Mn2's d orbitals hold 5.83 electrons, and dxy + dx²−y² − (dxz + dyz)/2 − dz² is −0.35, with z along the axis of Vzz. These counts move charge from anions to cations, so they compare only between sites with like neighbours, and to about 0.03 electron. A positive imbalance makes Vzz more positive, but uneven p orbitals, which aren't counted, often outweigh it.", "At C1 and C2, a coarser mesh of k-points may change the gradient by up to a quarter, or by 0.04 × 10²¹ V/m² where it is small.", "Where the asymmetry is near 1, Vzz's sign and axis say little."]}, "run_times": {"this_property": ["Our DFT code, r²SCAN single point with electric field gradients, 2 runs (22 atoms, spin-polarised): 51 s (360 k-points) and 85 s (832 k-points) on 16 vCPUs (AMD EPYC).", "Our DFT code, r²SCAN single point (22 atoms, 360 k-points, spin-polarised): 63 s on 16 vCPUs (AMD EPYC).", "Together these used 53 vCPU-minutes."]}}